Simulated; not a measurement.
{"film": "amorphous In–Ga oxide (In:Ga = 1:5)", "defect": "an oxygen vacancy", "method": "Plane-wave PAW DFT in VASP 6.6.1, with the potentials In_d, Ga_d_GW, Zn, O and H, at 450 eV, in a periodic amorphous cell of about 72 metal atoms, made self-consistent at the one k-point (¼, ¼, ¼). Each run begins with a rough one in PBEsol, which in a charged cell gives a BRMIX warning, as it starts from neutral atoms. Every run is a single point at a structure that r²SCAN relaxed in our DFT code, in a cell that a learned potential had quenched. A defect's structure is a minimum from a search about one site. It needn't be the lowest there, nor its charge the stable one. The cell has one defect for about 100 O, and a uniform background cancels any charge. Its O are matched to the perfect film's by the least movement, which also names any vacant site, and a distance from the defect is from the nearest of that site and its H. r²SCAN and LAK are meta-GGAs, and HSE06 is a screened hybrid. A hyperfine coupling, as ESR or ENDOR sees it, is between the cell's one unpaired electron and a nucleus, with the atoms at rest, scalar relativity and no spin–orbit coupling. It has an isotropic (Fermi contact) part and a dipolar one, and its principal values include both. The core's polarisation is included for O, and left out for the metals. The nuclear g-factors are 5.586 for ¹H, −0.758 for ¹⁷O, 1.231 for ¹¹⁵In, 1.344 for ⁶⁹Ga and 0.350 for ⁶⁷Zn, from PySCF's table. An atom's spin is that within its own sphere, so the atoms' spins add up to less than one, and H's small sphere holds only about 37% of a neutral H atom's. The spread is the share of the atoms over which the spin lies, by the participation ratio of their spins' sizes. The pattern's standard deviation is that in field of all the ESR lines together, resolved splittings included, from the couplings of all the cell's In, Ga and H, taken as those isotopes, over all directions, at a g of 2 and in a much greater field. It isn't one line's width, and where one nucleus gives most of it, ESR may see separate lines. In, Ga and Zn count as bonded to O within 2.65, 2.35 and 2.5 Å, and to H within 2.45, 2.2 and 2.25, and H to O within 1.3.", "film's_making": "The film is modelled by 8 cubic, periodic and stoichiometric cells of 180 atoms, with no surface and no hydrogen of their own. A learned potential cooled each from a melt, at 10 K/ps from 1,900 to 700 K, at no pressure. r²SCAN relaxed the cells to zero pressure, though a cube keeps a shear stress of about 1 GPa, and aged them: it put a vacancy (neutral, and +2) or a proton at each O, or a hydride beside each metal atom, relaxed, undid that and relaxed again, and kept any form that was over 0.04 eV lower with no O–O or metal–metal bond. A wider search can still find lower ones. A sputtered or ALD film isn't made so, and its structure may differ.", "known_errors": "Such a form is almost never the stable one, and many sites have none. Of about 2,100, 99% lay over the mean of the two neighbouring charges in HSE06, and a neutral H atom by 1.7 to 3.2 eV. In eight small radicals in r²SCAN, each element's largest principal values were on average within 3% of those of PySCF with all electrons. In another, whose spin lies in a p orbital of O, r²SCAN's isotropic part there was 50% too large, and HSE06's 4%. At a Zn with spin in its d shell, the core's term that is left out can exceed the isotropic coupling. In six defects' cells in r²SCAN, four k-points moved the largest isotropic coupling by at most 3%, though in three the gap closed, so a larger cell, which wasn't tried, might not hold the electron so. LAK's and HSE06's values are at r²SCAN's structure, and would differ at their own. No second code has repeated a film.", "lab_check": "Against the largest principal values at ten nuclei, of interstitial Zn in ZnSe, H in CaF₂, muonium in MgO and the radicals ZnH, GaO and InO, HSE06's median miss was 5%, with eight within 30%, which passes our bars of 15% and three quarters. r²SCAN's was 5%, and LAK's 6%. But the only Ga and In among them, in GaO and InO, were 46 and 68% too small in HSE06, 30 and 44% in r²SCAN, and 10 and 12% in LAK. We found no measured coupling of a vacancy, or in a film.", "series": "Hyperfine couplings: oxygen vacancies in amorphous In–Ga oxide (In:Ga = 1:5)", "cell": {"name": "cell 2, site 84", "atoms_with_no_defect": "In12 Ga60 O108", "side_Å": 12.98, "film's_density_g/cm³": 5.5}, "charge": "+1", "metals_about_the_vacant_site_in_the_perfect_film": "In2Ga2", "atoms_within_4_Å_of_the_defect_or_described_below,_by_their_numbers_in_this_cell,_xyz_in_Å": "the vacant site: 0.00 0.00 0.00; Ga 24: 1.56 -0.97 0.91; In 6: -0.86 1.12 1.70; In 1: 1.35 1.68 -0.62; O 83: 0.34 -2.33 0.68; Ga 22: -1.12 -2.25 -0.57; O 73: 0.78 -0.14 2.55; O 134: 2.52 0.66 0.79; O 177: 2.02 -1.35 -1.26; O 172: -2.18 1.67 0.14; O 121: 0.69 0.75 -2.71; O 155: -2.61 -1.32 -0.20; Ga 58: 0.91 -1.12 -2.72; O 157: -0.66 -2.00 -2.34; O 105: 0.98 2.70 1.32; In 0: -1.37 2.10 -2.25; O 152: 0.22 3.14 -1.58; O 148: -2.61 0.49 -2.37; O 80: -2.39 0.17 2.85; O 153: 3.23 -1.84 0.96; Ga 16: 2.31 1.73 2.56; In 10: -3.87 0.37 -0.67; O 111: 3.09 1.77 -1.78; Ga 37: 0.68 -0.76 4.33", "electrons": "one more than O²⁻, OH⁻, H⁻ and H₂ need", "spin's_spread": {"r²SCAN": 0.069, "LAK": 0.065, "HSE06": 0.06}, "atom_with_the_most_spin_in_its_sphere": {"r²SCAN": "In 6", "LAK": "In 6", "HSE06": "In 6"}, "nuclei,_which_are_any_H_and_the_atoms_with_the_most_spin_or_contact_density": [{"nucleus": "¹¹⁵In of atom 6", "neighbours": "O at 2.12, 2.14, 2.17, 2.24 and 2.45 Å; nearest metal Ga at 3.09 Å", "from_the_defect_Å": 2.21, "in_the_perfect_film": "O at 2.12, 2.13, 2.15, 2.21, 2.28 and 2.40 Å; nearest metal Ga at 3.10 Å", "moved_from_there_Å": 0.07, "spin_in_s,_p_and_d": {"r²SCAN": "0.065 0.034 0.007", "LAK": "0.066 0.037 0.006", "HSE06": "0.073 0.034 0.008"}, "isotropic_coupling_MHz": {"r²SCAN": 2028, "LAK": 1850, "HSE06": 2086}, "principal_values_MHz": {"r²SCAN": [1988, 1989, 2106], "LAK": [1805, 1808, 1936], "HSE06": [2043, 2045, 2170]}}, {"nucleus": "¹¹⁵In of atom 1", "neighbours": "O at 2.08, 2.09, 2.10, 2.22 and 2.38 Å; nearest metal Ga at 2.92 Å", "from_the_defect_Å": 2.24, "in_the_perfect_film": "O at 2.09, 2.10, 2.11, 2.17, 2.25 and 2.39 Å; nearest metal Ga at 2.92 Å", "moved_from_there_Å": 0.13, "spin_in_s,_p_and_d": {"r²SCAN": "0.042 0.035 0.012", "LAK": "0.042 0.039 0.011", "HSE06": "0.048 0.036 0.012"}, "isotropic_coupling_MHz": {"r²SCAN": 1289, "LAK": 1223, "HSE06": 1344}, "principal_values_MHz": {"r²SCAN": [1243, 1249, 1376], "LAK": [1172, 1177, 1319], "HSE06": [1295, 1300, 1437]}}, {"nucleus": "¹⁷O of atom 134", "neighbours_(and_how_many_O_each_metal_has)": "Ga at 1.89 Å (5 O), Ga at 2.04 Å (6 O), Ga at 2.08 Å (5 O), In at 2.09 Å (5 O)", "from_the_defect_Å": 2.72, "in_the_perfect_film": "Ga at 1.93 Å (6 O), Ga at 1.97 Å (6 O), Ga at 2.06 Å (6 O), In at 2.11 Å (6 O)", "moved_from_there_Å": 0.07, "spin_in_s,_p_and_d": {"r²SCAN": "0.006 0.052 0.000", "LAK": "0.006 0.054 0.000", "HSE06": "0.007 0.051 0.000"}, "isotropic_coupling_MHz": {"r²SCAN": -55.6, "LAK": -57.7, "HSE06": -57.2}, "principal_values_MHz": {"r²SCAN": [-44.5, -45.0, -77.3], "LAK": [-47.2, -47.4, -78.5], "HSE06": [-46.1, -46.7, -79.0]}}, {"nucleus": "¹⁷O of atom 172", "neighbours_(and_how_many_O_each_metal_has)": "Ga at 1.86 Å (4 O), In at 2.12 Å (5 O), In at 2.28 Å (6 O), In at 2.56 Å (6 O)", "from_the_defect_Å": 2.75, "in_the_perfect_film": "Ga at 1.84 Å (4 O), In at 2.12 Å (6 O), In at 2.26 Å (6 O), In at 2.55 Å (6 O)", "moved_from_there_Å": 0.09, "spin_in_s,_p_and_d": {"r²SCAN": "0.009 0.041 0.000", "LAK": "0.009 0.044 0.000", "HSE06": "0.009 0.039 0.000"}, "isotropic_coupling_MHz": {"r²SCAN": -81.9, "LAK": -81.6, "HSE06": -83.8}, "principal_values_MHz": {"r²SCAN": [-74.0, -74.2, -97.5], "LAK": [-73.7, -73.9, -97.1], "HSE06": [-75.6, -76.1, -99.6]}}, {"nucleus": "⁶⁹Ga of atom 24", "neighbours": "O at 1.84, 1.88, 1.89, 2.00 and 2.24 Å; nearest metal Ga at 2.92 Å", "from_the_defect_Å": 2.05, "in_the_perfect_film": "O at 1.85, 1.93, 1.95, 1.97, 2.05 and 2.31 Å; nearest metal In at 2.94 Å", "moved_from_there_Å": 0.09, "spin_in_s,_p_and_d": {"r²SCAN": "0.005 0.005 0.007", "LAK": "0.004 0.003 0.007", "HSE06": "0.005 0.005 0.007"}, "isotropic_coupling_MHz": {"r²SCAN": 102, "LAK": 79, "HSE06": 95}, "principal_values_MHz": {"r²SCAN": [94, 96, 116], "LAK": [70, 72, 95], "HSE06": [87, 89, 109]}}, {"nucleus": "⁶⁹Ga of atom 37", "neighbours": "O at 1.84, 1.89, 1.91 and 1.93 Å; nearest metal Ga at 3.13 Å", "from_the_defect_Å": 4.45, "in_the_perfect_film": "O at 1.84, 1.86, 1.90 and 1.94 Å; nearest metal Ga at 3.14 Å", "moved_from_there_Å": 0.02, "spin_in_s,_p_and_d": {"r²SCAN": "0.007 0.005 0.001", "LAK": "0.006 0.005 0.001", "HSE06": "0.006 0.005 0.001"}, "isotropic_coupling_MHz": {"r²SCAN": 131, "LAK": 119, "HSE06": 117}, "principal_values_MHz": {"r²SCAN": [127, 127, 138], "LAK": [115, 115, 127], "HSE06": [113, 114, 124]}}], "ESR_pattern's_standard_deviation_mT": {"whole": {"r²SCAN": 247.0, "LAK": 227.9, "HSE06": 255.0}, "without_the_nucleus_that_adds_most": {"r²SCAN": 133.0, "LAK": 126.0, "HSE06": 138.5}}, "run_times": ["r²SCAN single point with spin, and hyperfine couplings, in VASP (179 atoms): 1,992 s on 16 vCPUs (AMD EPYC).", "LAK single point with spin, and hyperfine couplings, in VASP (179 atoms): 2,128 s on 16 vCPUs (Intel Xeon).", "HSE06 single point with spin, and hyperfine couplings, in VASP (179 atoms): 4,343 s on 32 vCPUs (AMD EPYC)."]}